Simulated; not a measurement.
{"formula": "Ni2CuZn", "space_group": "P4/mmm", "property": "relaxed structure and formation energy", "method": {"name": "r²SCAN", "program": "dft", "known_error": "On alloys and other crystals with few anions or none in our tests, it missed measured formation enthalpies by 0.05 eV per atom and volumes by 1.5% on average. Its competing phases and elements may have used any of our builds. Put on one zero, their energies agreed within 0.13 meV per atom in nine of ten, but about one magnetic run in fifty ended in another state."}, "notes": ["A learned potential took the relaxation's first steps, and DFT finished it. No distortion of lower symmetry was looked for, except any that an order of spins or orbitals brings, so the crystal may be unstable against one.", "The hull is built from a list of measured and predicted phases of these elements, in the same method. Most of those were relaxed by a learned potential and then loosely by DFT, which in a few left the potential's cell as it was.", "In our tests the cohesive energies of 22 transition metals missed by 0.4 eV per atom on average, and a compound carries its elements' errors in proportion.", "The states at the Fermi level are averaged over about 0.1 eV.", "The formation energy is relative to ferromagnetic fcc Ni, fcc Cu and hcp Zn."], "structure": {"cell": {"a": 3.978, "c": 2.829}, "sites": [["Ni", "2e", 0, 0.5, 0.5], ["Cu", "1a", 0, 0, 0], ["Zn", "1c", 0.5, 0.5, 0]], "relaxed_in": "r²SCAN", "before_relaxation": {"source": "a calculated one from the Alexandria database", "space_group": "Cmmm", "cell": {"a": 5.644, "b": 5.81, "c": 2.843}, "sites": [["Ni", "4e", 0.25, 0.25, 0], ["Cu", "2c", 0.5, 0, 0.5], ["Zn", "2d", 0, 0, 0.5]]}}, "values": {"formation_energy_eV_per_atom": -0.098, "energy_above_hull_meV_per_atom": 28, "cohesive_energy_eV_per_atom": 3.77, "band_gap_eV": 0.0, "states_at_fermi_level_per_eV_per_atom": 0.24, "unenhanced_sommerfeld_coefficient_mJ_per_K2_per_mol_of_atoms": 0.57, "density_g_per_cm3": 9.14, "volume_Å3_per_atom": 11.19, "magnetic_order": "none", "dimensions_of_bonding": 3, "is_polar": false, "nearest_neighbours_Å": {"Ni–Cu": 2.44, "Ni–Zn": 2.44}, "neighbours": {"Ni": "4 Cu at 2.44 Å, 4 Zn at 2.44 Å and 6 Ni (4 at 2.81 and 2 at 2.83 Å)", "Cu": "8 Ni at 2.44 Å, 4 Zn at 2.81 Å and 2 Cu at 2.83 Å", "Zn": "8 Ni at 2.44 Å, 4 Cu at 2.81 Å and 2 Zn at 2.83 Å"}, "lowest_mixture_of_other_formulas": [{"formula": "NiZn", "space_group": "P4/mmm", "share_of_atoms": 0.5, "formation_energy_eV_per_atom": -0.254, "structure_is_from": "the Materials Project"}, {"formula": "Cu", "share_of_atoms": 0.25}, {"formula": "Ni", "share_of_atoms": 0.25}], "energy_above_that_mixture_meV_per_atom": 28}, "notes_on_the_results": {"notes": ["The crystal's relaxation began in space group Cmmm with 4 atoms in the primitive cell, and ended within 0.03 Å of the higher symmetry of space group P4/mmm.", "Another structure of this formula, one from the Materials Project in space group Fm-3m, lies 6 meV per atom below the crystal. That structure has a formation energy of −0.105 eV per atom and 11.2 Å³ per atom, and is listed with 4 atoms in its primitive cell. On its own mesh of k-points, that structure's gap is zero in r²SCAN.", "No lower state came from starting with parallel spins."]}, "run_times": {"relaxation_and_ground_state": ["The learned potential PET-OMat, first guess at the structure, which DFT may not use (4 atoms): 8 s on 4 vCPUs (Intel Xeon).", "r²SCAN single point, 4 runs (4 atoms): from 4 s (686 k-points, light settings) to 9 s (686 k-points, spin-polarised, light settings) on 4 vCPUs (Intel Xeon), summing to 24 s.", "r²SCAN relaxation (4 atoms, 800 k-points, 7 steps): 12 s on 4 vCPUs (Intel Xeon).", "r²SCAN relaxation (4 atoms, 4,608 k-points, 6 steps): 16 s on 16 vCPUs (Intel Xeon).", "r²SCAN single point with band energies (4 atoms, 980 k-points, bands at 425 k-points): 12 s on 4 vCPUs (Intel Xeon).", "Together these used 8.0 vCPU-minutes."]}}